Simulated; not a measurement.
{"formula": "CaI2", "space_group": "P-3m1", "property": "one free layer's structure and bands, and the energy to peel it off the crystal", "method": {"name": "r²SCAN+rVV10, with HSE06 for the gap that is marked so", "program": "dft", "known_error": "In our tests its exfoliation energies lay within the wide scatter of measurements for three crystals and 35% under the one measurement for a fourth, the gaps of 11 monolayers were on average a fifth narrower than tunnelling spectra give on a substrate (which itself narrows them), and the ionisation energies of three dichalcogenides were within 0.15 eV of the usual values on a substrate, so that with the narrow gaps their affinities came out 0.4 to 0.6 eV too large, while wide-gap BN's ionisation energy was 1.5 eV too small. Those tests were all without HSE06."}, "notes": ["The layer's other figures leave out spin–orbit coupling.", "The shortest contact between the crystal's layers is I–I.", "The layer was relaxed with about 14 Å of vacuum between its images, keeping its symmetry, and wasn't tested for distortions or unstable vibrations. Its cell is converged to about 0.3% by its stress, with any steps made between relaxations in fixed cells.", "The space group and the ground state are the bulk crystal's, as are the sizes of the errors in the later notes, though their warnings about the method hold for the layer too.", "The remaining notes are on the crystal's structure and ground state.", "The gap of a halide in r²SCAN+rVV10 is typically 25 to 35% too narrow, by our tests.", "With spin–orbit coupling a gap in r²SCAN+rVV10 is usually too narrow, so it needn't be nearer the real one than the gap without."], "caution": "Some of these results are doubtful; see the notes after them.", "values": {"exfoliation_energy_meV_per_Å2": 10.4, "exfoliation_energy_meV_per_atom": 60, "layer_band_gap_eV": 4.31, "layer_gap_is_direct": false, "layer_least_direct_gap_eV": 4.92, "layer_valence_top_at": "Γ", "layer_conduction_bottom_at": "M", "layer_band_gap_hse06_eV": 4.98, "layer_band_gap_with_spin_orbit_eV": 3.97, "layer_ionisation_energy_eV": 7.02, "layer_electron_affinity_eV": 2.71, "layer_magnetic_order": "none", "layer_thickness_between_outermost_nuclei_Å": 3.55, "layer_strain_when_freed_percent": 0.0, "layer_spacing_in_the_crystal_Å": 6.97, "shortest_contact_between_layers_Å": 4.29}, "structure": {"free_layer": {"layer_group_in_its_standard_setting": "p-3m1", "cell": {"a": 4.468, "b": 4.468, "gamma": 120.0}, "columns": ["element", "x", "y", "height_Å"], "atoms": [["Ca", 0.0, 0.0, 0.0], ["I", 0.3333, 0.6667, -1.775], ["I", 0.6667, 0.3333, 1.775]], "relaxed_in": "r²SCAN+rVV10"}, "bulk_crystal": {"cell": {"a": 4.468, "c": 6.975}, "sites": [["Ca", "1a", 0, 0, 0], ["I", "2d", "1/3", "2/3", 0.254]], "relaxed_in": "r²SCAN+rVV10", "starting_structure": "a calculated one from the Materials Project"}}, "ground_state": {"method": "r²SCAN+rVV10", "program": "dft", "energy_above_hull_meV_per_atom": 0, "magnetic_order": "none"}, "notes_on_the_results": {"notes": ["Where the edges lie is less sure than the gap, since other valleys may come close.", "In HSE06, by the DFT code, at the same positions and without spin–orbit coupling, the layer's gap is 4.98 eV, indirect by 0.65 eV. The crystal's gap in HSE06 is 4.55 eV.", "In the DFT code's r²SCAN+rVV10, the layer's gap is 3.97 eV with spin–orbit coupling and 4.31 eV without.", "The remaining notes are on the crystal's structure and ground state.", "Learned potentials relaxed some other structures of this formula and put them higher, and DFT didn't calculate them, so one may still be lower."]}, "run_times": {"this_property": ["r²SCAN+rVV10 single point, 7 runs (3 atoms): from 4 s to 7 s (both of those: 100 k-points) on 4 vCPUs (AMD EPYC), summing to 39 s.", "r²SCAN+rVV10 relaxation in a fixed cell (3 atoms, 25 k-points, cell with vacuum, 3 steps): 6 s on 4 vCPUs (AMD EPYC).", "r²SCAN+rVV10 single point with band energies, 4 runs (3 atoms, 25 k-points, cell with vacuum): from 6 s to 15 s (both of those: bands at 50 k-points) on 4 vCPUs (AMD EPYC), summing to 44 s.", "HSE06 single point with band energies, 2 runs (3 atoms): 8 s (75 k-points, bands at 2 k-points) and 11 s (36 k-points, bands at 1 k-point, cell with vacuum) on 16 vCPUs (AMD EPYC).", "r²SCAN+rVV10+SOC single point with band energies (3 atoms, 36 k-points, bands at 11 k-points, cell with vacuum): 13 s on 4 vCPUs (AMD EPYC).", "r²SCAN+rVV10+SOC single point with band energies (3 atoms, 36 k-points, with a search for the band edges over many further k-points, cell with vacuum): 9 s on 16 vCPUs (AMD EPYC).", "Together these used 14 vCPU-minutes."]}}